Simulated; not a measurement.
{"formula": "Zr3GeN", "space_group": "Cmcm", "property": "Bader charges", "method": {"name": "r²SCAN, with Bader's analysis of the density", "program": "our DFT code", "known_error": "In our tests on over 100 crystals, our DFT code's and VASP's mean charges of an element differed by 0.01 e in the median, and by about 0.3 e at most, in perchlorates, where our DFT code's match a calculation with all the electrons."}, "notes": ["A Bader charge is not an oxidation state: in a salt it's usually smaller, and in an alloy it also counts how the atoms share the space.", "Our own script averages the atoms' charges, and gives any maximum of the density on a bond between two like atoms of a non-metal or metalloid to those atoms.", "Electrons between the atoms, as in an electride, count as an atom's unless the density has a maximum there."], "values": {"mean_charges_e": {"Zr": 1.29, "Ge": -1.92, "N": -1.95}, "mean_basin_volumes_Å3": {"Zr": 15.6, "Ge": 24.8, "N": 12.7}}, "structure": {"cell": {"a": 3.501, "b": 11.17, "c": 8.637}, "sites": [["Zr", "4c", 0, 0.0583, 0.25], ["Zr", "8f", 0, 0.3706, 0.052], ["Ge", "4c", 0, 0.7475, 0.25], ["N", "4a", 0, 0, 0]], "relaxed_in": "r²SCAN", "starting_structure": "a calculated one from the Alexandria database"}, "ground_state": {"method": "r²SCAN", "program": "our DFT code", "energy_above_hull_meV_per_atom": 0, "magnetic_order": "none"}, "run_times": {"this_property": ["Our DFT code, r²SCAN single point with Bader charges (10 atoms, 576 k-points): 23 s on 4 vCPUs (AMD EPYC)."]}}